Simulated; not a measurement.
{"property": "how strain changes a hop's barrier", "host": "polar orthorhombic HfO2", "formula": "HfO2", "defect": "an interstitial Cr", "symbol": "Cr_i", "method": "Plane-wave PAW DFT, in a supercell of 144 sites with one k-point away from Γ, Gaussian smearing of 0.01 eV and no symmetry, at 0 K and without vibrations, dispersion or spin–orbit coupling. The starts are the lowest form and the highest saddle of the lowest path for long-range travel that a search with elastic bands had found in r²SCAN, without strain and with an older build. r²SCAN relaxed the atoms to 0.005 eV/Å without strain, and to 0.01 at each strain of the series. The saddle, to twice those forces, came from a minimum-mode search that tested its curvature and order once but not its ends, and was mostly followed by relaxations across that mode and our own Newton steps along it. HSE06 and PBEsol each moved the atoms again, without strain. Each method has its own lattice and elastic constants, and its cutoff's middle is 570 eV in r²SCAN, 510 eV in HSE06 and 510 eV in PBEsol. Each relaxed cell was searched for lower electronic states, with an open shell's net spin held. A strained one starts from the unstrained structure and magnetic order, so another form may come lower under strain. Dipoles come from the stress less the perfect supercell's, averaged over the defect's own symmetry. Charged formation energies have Kumagai and Oba's correction, with r²SCAN's static permittivity and its slope in the strain. Their dipoles take the band edge's own slope, in place of the program's estimated offset. A barrier is a plain difference of energies.", "known_error": "This kind missed its check against measurements. The main methods missed five measured migration volumes, all small, by 93% of their mean size on average. Only one was in a host with a gap, germanium, where r²SCAN has the right sign but over twice the size. No saddle's anisotropy was checked. A migration volume can depend on the supercell's size, mostly in oxides and Ge. In r²SCAN a larger supercell changed 13 of 77 migration volumes by over 10% and 0.5 Å³, with a median of 19% among those. Ten of them were among the 32 in oxides, and two among the five in Ge.", "definitions": "Strain and stress are positive in tension. The conventional cell's a lies along x and its b in the plane of x and y, and tensors are listed as xx, yy, zz, yz, xz and xy. The elastic dipole is minus the formation energy's slope in the strain, with the atoms' chemical potentials fixed. The relaxation volume is that energy's slope in the pressure, where 1 Å³ is 6.24 meV/GPa. It's the crystal's change of volume at a fixed number of sites. An atom's listed neighbours are only its nearest, and may leave out bonds that are over about a tenth longer. A charged defect's values depend on where its electrons go, and have the Fermi level tied to the valence band's top unless they name the conduction band. Where a strain splits either edge, dipoles and slopes take its mean. The barrier is the saddle's energy over the lowest form's, which needn't lie beside it, and leaves out the defect's formation. The migration dipole is the saddle's less the mean over the lowest form's orientations, and a positive migration volume means that pressure raises the barrier. Under biaxial strain the crystal is a film on the named plane with a free face, and under uniaxial stress a bar along the named direction with free sides, both by linear elasticity.", "notes": ["This charge needn't be the stable one at a given Fermi level.", "Without strain, one such path runs only along one line, or any equivalent one, and the search found none as low that spreads further.", "All the methods share a supercell and k-point that needn't have the host's symmetry. Where an unpaired electron has nearly equal orbitals to choose from, that can pick one or turn the dipole."], "host_crystal": {"space_group": "Pca2_1", "a_b_c_Å": {"r²SCAN": [5.246, 5.03, 5.059], "HSE06": [5.245, 5.034, 5.061], "PBEsol": [5.228, 5.018, 5.042]}, "volume_per_atom_Å3": {"r²SCAN": 11.12, "HSE06": 11.14, "PBEsol": 11.02}, "bulk_modulus_GPa": {"r²SCAN": 223, "HSE06": 222, "PBEsol": 222}, "elastic_constants_in_r²SCAN_GPa": {"C11": 391, "C12": 149, "C13": 112, "C22": 419, "C23": 134, "C33": 411, "C44": 98, "C55": 94, "C66": 138}, "band_gap_eV": {"r²SCAN": 4.94, "HSE06": 6.09, "PBEsol": 4.34}, "gap_under_pressure_meV_per_GPa": {"r²SCAN": 11.1, "HSE06": 8.8, "PBEsol": 11.4}}, "lowest_form": {"charge": 3, "net_spin_μB": 3, "structure_in_r²SCAN": {"point_group_within_0.04_Å": "1", "in_words": "One Cr lies between the sites, with 6 O at 1.88 to 1.99 Å and 1 Hf at 2.61 Å. The host's other largest moves are O by 0.67 Å, Hf by 0.40 Å, Hf by 0.37 Å and O by 0.33 Å. The largest moments, in μB, are 2.48 on Cr.", "nearest_atoms_Å": ["Cr 0.00 0.00 0.00", "O 1.32 0.90 -0.98", "O -1.11 -1.23 0.96", "O -0.45 -1.22 -1.44", "O -0.05 1.35 1.43", "O 1.35 -1.16 0.87", "O -1.27 1.30 -0.82", "Hf -2.60 -0.22 -0.16", "Hf 0.80 -0.07 2.65"]}, "Bader_charges_and_volumes_in_r²SCAN": "Cr +1.73 e and 6.9 Å³; the perfect host's Hf +2.74 e and 9.8 Å³; the perfect host's O -1.37 e and 11.8 Å³", "elastic_dipole_eV": {"r²SCAN": [41.4, 16.8, 21.2, 2.3, 5.1, 0.5], "HSE06": [43.0, 16.6, 22.1, 2.4, 5.0, 0.4], "PBEsol": [36.1, 15.0, 18.6, 1.8, 5.2, 0.6]}, "relaxation_volume_Å3": {"r²SCAN": 19.5, "HSE06": 20.5, "PBEsol": 16.8}, "relaxation_volume_with_the_Fermi_level_at_the_conduction_band_Å3": {"r²SCAN": 24.9, "HSE06": 24.7, "PBEsol": 22.3}}, "saddle": {"charge": 3, "net_spin_μB": 3, "structure_in_r²SCAN": {"point_group_within_0.04_Å": "1", "in_words": "One Cr lies between the sites, with 4 O at 1.81 to 1.86 Å and 1 Hf at 2.47 Å. The host's other largest moves are Hf by 0.55 Å, Hf by 0.49 Å, O by 0.42 Å and O by 0.42 Å. The largest moments, in μB, are 2.35 on Cr and 0.13 on O.", "nearest_atoms_Å": ["Cr 0.00 0.00 0.00", "O 1.01 1.23 0.86", "O -1.62 0.31 0.76", "O -0.17 -1.82 -0.25", "O -0.41 0.90 -1.58", "Hf -1.57 -0.94 -1.65", "Hf 2.06 -0.62 1.56"]}, "Bader_charges_and_volumes_in_r²SCAN": "Cr +1.61 e and 8.0 Å³", "elastic_dipole_eV": {"r²SCAN": [31.8, 13.8, 17.3, 9.4, 10.7, 4.6], "HSE06": [33.6, 14.3, 18.6, 9.3, 11.6, 4.6], "PBEsol": [28.6, 12.3, 15.5, 8.9, 8.1, 4.9]}, "relaxation_volume_Å3": {"r²SCAN": 15.4, "HSE06": 16.6, "PBEsol": 13.6}, "relaxation_volume_with_the_Fermi_level_at_the_conduction_band_Å3": {"r²SCAN": 20.8, "HSE06": 20.8, "PBEsol": 19.1}}, "hop": {"largest_moves_between_its_ends": "Cr by (-1.1, 0.2, 1.5) Å", "barrier_eV": {"r²SCAN": 3.34, "HSE06": 3.57, "PBEsol": 3.03}, "migration_dipole_eV": {"r²SCAN": [-9.7, -3.0, -3.9, 9.4, 10.7, 4.6], "HSE06": [-9.5, -2.3, -3.5, 9.3, 11.6, 4.6], "PBEsol": [-7.5, -2.8, -3.2, 8.9, 8.1, 4.9]}, "migration_volume_Å3": {"r²SCAN": -4.1, "HSE06": -3.9, "PBEsol": -3.2}, "slopes_of_the_barrier": {"meV_per_%_of_biaxial_strain": {"(0 0 1)": {"r²SCAN": 104, "HSE06": 98, "PBEsol": 83}}, "meV_per_%_of_strain_under_uniaxial_stress": {"[1 0 0]": {"r²SCAN": 81, "HSE06": 83, "PBEsol": 60}}}, "classical_rates_with_an_assumed_prefactor_of_1e13_per_s": {"at_400_°C": {"log10_of_hops_per_s": {"r²SCAN": -12.0, "HSE06": -13.8, "PBEsol": -9.7}, "factor_at_1_GPa_of_pressure": {"r²SCAN": 1.6, "HSE06": 1.5, "PBEsol": 1.4}, "range_of_the_methods_in_decades": 4.1}}}, "agreement_of_the_methods": "Each of the defect's volumes and slopes has 3 methods. Of the 7 that aren't close to zero, they agree on every sign, and their range is a median 18% of the largest size.", "series_in_r²SCAN": {"hydrostatic_pressure": {"volume_change_%": [-1.5, 0.0, 1.5], "pressure_GPa": [3.49, 0.0, -3.19], "lowest_form": {"mean_distance_from_Cr_to_its_6_nearest_O_Å": [1.941, 1.946, 1.952]}, "saddle": {"mean_distance_from_Cr_to_its_4_nearest_O_Å": [1.829, 1.833, 1.838]}, "barrier_eV": [3.259, 3.341, 3.431]}, "biaxial_strain_on_(0 0 1)": {"strain_%": [-2.0, -1.0, 0.0, 1.0, 2.0], "stress_GPa": [-10.48, -5.03, 0.0, 4.53, 8.4], "volume_change_per_unit_strain": 1.4, "lowest_form": {"mean_distance_from_Cr_to_its_6_nearest_O_Å": [1.937, 1.941, 1.946, 1.951, 1.957]}, "saddle": {"mean_distance_from_Cr_to_its_4_nearest_O_Å": [1.815, 1.823, 1.833, 1.842, 1.852]}, "barrier_eV": [3.157, 3.245, 3.341, 3.453, 3.57]}, "uniaxial_stress_along_[1 0 0]": {"strain_%": [-1.0, 0.0, 1.0], "stress_GPa": [-3.38, 0.0, 3.15], "volume_change_per_unit_strain": 0.52, "lowest_form": {"mean_distance_from_Cr_to_its_6_nearest_O_Å": [1.945, 1.946, 1.947]}, "saddle": {"mean_distance_from_Cr_to_its_4_nearest_O_Å": [1.828, 1.833, 1.838]}, "barrier_eV": [3.269, 3.341, 3.431]}}, "run_times": ["r²SCAN relaxation and search for lower states of the perfect supercell, in the DFT code (144 atoms): 171 s on 16 vCPUs (AMD EPYC).", "r²SCAN relaxation and search for lower states, in the DFT code (145 atoms): 329 s on 16 vCPUs (Intel Xeon).", "r²SCAN relaxations and searches for lower states under strain of the perfect supercell, in the DFT code, 3 runs (144 atoms): 252 to 462 s each on 16 vCPUs (AMD EPYC).", "r²SCAN relaxations and searches for lower states under strain, in the DFT code (145 atoms): 1,863 s on 16 vCPUs (Intel Xeon).", "r²SCAN saddle search and search for lower states, in the DFT code (145 atoms): 1,589 s on 16 vCPUs (Intel Xeon).", "r²SCAN saddle searches and searches for lower states under strain, in the DFT code (145 atoms): 4,770 s on 16 vCPUs (Intel Xeon).", "HSE06 relaxation and search for lower states of the perfect supercell, in the DFT code (144 atoms): 43 s on one H200.", "HSE06 relaxation and search for lower states, in the DFT code (145 atoms): 34 s on one H200.", "HSE06 saddle search and search for lower states, in the DFT code (145 atoms): 59 s on one H200.", "PBEsol relaxation and search for lower states of the perfect supercell, in the DFT code (144 atoms): 105 s on 8 vCPUs (AMD EPYC).", "PBEsol relaxation and search for lower states, in the DFT code (145 atoms): 292 s on 8 vCPUs (Intel Xeon).", "PBEsol saddle search and search for lower states, in the DFT code (145 atoms): 464 s on 8 vCPUs (Intel Xeon)."]}